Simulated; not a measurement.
{"property": "core-level binding energies and their shifts (XPS)", "surface": "bare anatase TiO₂(101)", "species": "Si2Cl6 (hexachlorodisilane), adsorbed whole. 1 of its Cl is bonded to 1 Ti of the surface.", "structure_from": "r²SCAN+rVV10 in our DFT code relaxed it, after a search with a learned potential. It's the lowest structure found in which the adsorbate stays whole, but the search also met a lower product of a reaction. In that functional it lies at -0.85 eV from the clean slab and the free adsorbate.", "series": ["Core levels after adsorption of Si2Cl6 on bare oxides, changing the oxide"], "slab": "The slab was cut from the bulk crystal, with 4 corrugated layers, of which the lowest is held. Its back is bare and relaxed. Here its cell has 96 O, 48 Ti, 2 Si and 6 Cl in all, on 1.16 nm², which makes 0.86 of the added species per nm².", "definition": "A binding energy is the energy that takes one electron out of that atom's core shell, with the other electrons relaxed and the nuclei held, as in the main line of an X-ray photoelectron spectrum (XPS). It counts from the clean face's vacuum level, with the substrate's own lines held where they are on the clean face, as spectra are aligned in practice. A measured spectrum counts from the sample's Fermi level, and so lies several eV lower, so it's the distances between the lines here, the substrate's included, that compare with one. A shift is this line less the other, so that a positive one is a higher binding energy. Its initial-state part is the change in the depth of the shell's Kohn–Sham level without a hole, and its final-state part is the rest, which is negative where the hole is better screened. Satellites, multiplets and vibrations are left out.", "method": "Plane-wave PAW DFT in VASP 6.6.1, in r²SCAN, HSE06 and PBEsol, all on that one structure, with a cutoff of 450 eV, real-space projectors, Gaussian smearing of 0.05 eV, the Γ point, and the Coulomb kernel cut off across the vacuum. The PAW files are O, Ti_sv, Si_GW and Cl_GW. Each energy is the difference of two self-consistent total energies, with and without the hole (ΔSCF). The hole is spherical and has no spin, and the rest of the core is frozen. The runs have no spin. The electron leaves the slab. Our own classical correction turns the thin slab, with a hole in every cell, into a thick solid with one hole. It treats the hole as a charge in a layered dielectric (after Komsa and Pasquarello, Phys. Rev. Lett. 110, 095505, 2013), whose permittivity is the slab's own answer to a field in r²SCAN. With a hole the bands' fillings are held, with few or no empty bands, so VASP's warnings of too few bands and of their order are expected. The energy is minimised until a step gains under 3 meV, or for at most 16 steps (twice, if those still gain over 30), in PBEsol from the ground state's orbitals, and then in each other functional from the last one's. That aims at the state which grows out of the ground state, though where the hole pulls an empty level down, electrons can drift into it. Charges are Bader's, from critic2, and count the hole's own. They're only a rough guide to a shift, since a hole makes its atom's basin swell, and the border between two atoms of one element moves easily. So a species' gain of Bader electrons overstates what the hole draws from the slab, most of all where its atom is bonded to the surface. A bond here is a distance within about 0.4 Å of the sum of two covalent radii.", "scale": "The calculation gives only differences, so each functional is made to match one measured line of each element, which no shift depends on: Si 2p3/2 at 107.1 eV in SiH4 gas (our estimate from the 107.3 eV that Ozaki et al., 2016 give for Si 2p, which we take for the doublet's centre); Cl 2p3/2 at 207.39 eV in HCl gas (as given by Beach, 1985); Ti 2p3/2 at 453.8 eV from the Fermi level in titanium (as given by the X-Ray Data Booklet), with HSE06 made to match r²SCAN on TiCl4 gas instead; O 1s at 539.9 eV in H2O gas (as given by Ozaki et al., 2016). ", "known_errors": "Our lab check was on OH, water and small molecules on oxides, half of them on TiO₂. r²SCAN missed 14 measured shifts between two lines of one element in one sample by 0.30 eV on average, or 11% of their mean size (HSE06 by 0.31 eV and PBEsol by 0.29 eV), and by 1.1 at most, and had the right sign in 14 of the 14 of 0.2 eV or more. It missed 4 distances between lines of unlike elements by 0.34 eV on average, or 0.16% (HSE06 by 0.26 eV and PBEsol by 0.53 eV), and by 0.5 at most. That met our own marks. It had no case like this one, with such a species on this sort of substrate, so these values' errors may be larger. A transition metal's own line in a compound is less sure: r²SCAN missed 6 measured shifts of Ti, Cr, Fe and Co between gases by 0.45 eV on average, or 18% (HSE06 by 0.30 eV). The scale of Ti is set in a metallic crystal, and carries over to other materials less well. On such scales r²SCAN's binding energies of gases were off from measurements by -0.1 to +0.1 eV for Sn, -1.2 to -0.3 eV for Ti, -1.1 to -0.3 eV for Cr, +0.3 to +0.4 eV for Fe and +0.2 to +0.9 eV for Co (at most 0.3%), and no other element was tested. A distance between such a line and another element's has that error too, and shifts between like compounds should be surer. On the molecules by which we chose the PAW files, r²SCAN's shifts differed on average from those of all-electron PySCF, whose whole core relaxes, by 0.18 eV for Si (7%; 6 molecules; 0.11 eV in the final-state part alone), 0.09 eV for Cl (3%; 7 molecules; 0.03 eV in the final-state part alone), 0.09 eV for Ti (3%; 3 molecules; 0.10 eV in the final-state part alone) and 0.03 eV for O (2%; 8 molecules; 0.05 eV in the final-state part alone). In tests on a few insulators and semiconductors, a line moved by 0.03 eV on average and 0.16 at most with the holes twice as far apart, at the same coverage (21 holes, in PBEsol); by 0.03 eV on average and 0.10 at most with a thicker slab (9 holes, in PBEsol); by 0.01 eV on average and 0.08 at most with a finer k-mesh (15 holes, in PBEsol); by 0.03 eV on average and 0.13 at most with a cutoff of 600 eV and exact projectors (9 holes, in r²SCAN). Between our thin slabs of one compound, the distance of the substrate's own lines from each other varies by up to about 0.4 eV (0.7 in SrTiO₃). No shift of a surface species from a free molecule was checked against measurements, and such a one also has the error of the face's vacuum level. The lines are for this coverage, and include the field of the species in the other cells. In three PBEsol tests outside metals, a quarter of the coverage moved a line by 0.14 to 0.37 eV, or 14 to 27% of the species' change to the vacuum level. A line also depends on its structure: bonds 0.02 Å shorter moved one molecule's Hf 4f by 0.22 eV.", "substrate": {"about": "Its own lines are of a hole on one atom near the clean slab's middle, which is only 6 Å under its outermost atoms, moved by their initial-state shifts to the mean of that element's atoms there.", "binding_energy_eV": {"Ti 2p3/2": {"r²SCAN": 463.4, "HSE06": 463.7, "PBEsol": 462.98}, "O 1s": {"r²SCAN": 535.58, "HSE06": 535.64, "PBEsol": 535.67}}, "electronic_permittivity_in_the_slab's_middle_in_r²SCAN": 5.3, "change_of_the_vacuum_level_from_the_clean_face's_in_r²SCAN_eV": -0.29}, "lines": [{"line": "Si 2p3/2", "atom": "Si1", "which_is": "Si in Si2Cl6, bonded to 3 Cl and Si", "atoms_like_it_with_itself": 2, "bond_lengths_ang": {"Cl": [2.03, 2.03, 2.06], "Si": [2.37]}, "height_over_the_clean_face's_outermost_heavy_atom_ang": 3.1, "binding_energy_eV": {"r²SCAN": 108.78, "HSE06": 108.93, "PBEsol": 108.57}, "shifts": [{"from": "free Si2Cl6's Si bonded to 3 Cl and Si", "eV": {"r²SCAN": -0.41, "HSE06": -0.37, "PBEsol": -0.48}, "initial-state_part_in_r²SCAN_eV": 0.61, "final-state_part_in_r²SCAN_eV": -1.02}], "in_r²SCAN": {"bader_charge_without_and_with_the_hole_e": [2.17, 1.41], "species'_gain_of_bader_electrons_with_the_hole": 0.1, "correction_for_the_hole's_images_already_included_eV": 3.85}}, {"line": "Cl 2p3/2", "atom": "Cl2", "which_is": "Cl in Si2Cl6, bonded to Si, and to Ti of the surface", "atoms_like_it_with_itself": 1, "bond_lengths_ang": {"Si": [2.06], "surface Ti": [2.87]}, "height_over_the_clean_face's_outermost_heavy_atom_ang": 1.9, "binding_energy_eV": {"r²SCAN": 205.97, "HSE06": 206.02, "PBEsol": 205.85}, "shifts": [{"from": "free Si2Cl6's Cl bonded to Si", "eV": {"r²SCAN": -0.49, "HSE06": -0.45, "PBEsol": -0.57}, "initial-state_part_in_r²SCAN_eV": 0.72, "final-state_part_in_r²SCAN_eV": -1.21}], "in_r²SCAN": {"bader_charge_without_and_with_the_hole_e": [-0.72, -0.01], "species'_gain_of_bader_electrons_with_the_hole": 0.09, "correction_for_the_hole's_images_already_included_eV": 3.74}}, {"line": "Cl 2p3/2", "atom": "Cl3", "which_is": "Cl in Si2Cl6, bonded to Si", "atoms_like_it_with_itself": 5, "bond_lengths_ang": {"Si": [2.03]}, "height_over_the_clean_face's_outermost_heavy_atom_ang": 2.8, "binding_energy_eV": {"r²SCAN": 205.87, "HSE06": 205.9, "PBEsol": 205.77}, "shifts": [{"from": "free Si2Cl6's Cl bonded to Si", "eV": {"r²SCAN": -0.59, "HSE06": -0.56, "PBEsol": -0.65}, "initial-state_part_in_r²SCAN_eV": 0.42, "final-state_part_in_r²SCAN_eV": -1.01}], "in_r²SCAN": {"bader_charge_without_and_with_the_hole_e": [-0.72, 0.02], "species'_gain_of_bader_electrons_with_the_hole": 0.07, "range_of_the_like_atoms'_initial-state_shifts_from_this_one_eV": [-0.19, 0.13], "correction_for_the_hole's_images_already_included_eV": 3.82}}, {"line": "Ti 2p3/2", "atom": "Ti4", "which_is": "surface Ti bonded to 5 O, and to Cl of the species", "atoms_like_it_with_itself": 1, "bond_lengths_ang": {"O": [1.79, 1.84, 1.97, 1.97, 2.03], "species Cl": [2.87]}, "height_over_the_clean_face's_outermost_heavy_atom_ang": -0.8, "binding_energy_eV": {"r²SCAN": 463.27, "HSE06": 463.52, "PBEsol": 462.84}, "shifts": [{"from": "the substrate's own line", "eV": {"r²SCAN": -0.13, "HSE06": -0.18, "PBEsol": -0.14}, "initial-state_part_in_r²SCAN_eV": -0.29, "final-state_part_in_r²SCAN_eV": 0.16}], "in_r²SCAN": {"bader_charge_without_and_with_the_hole_e": [2.27, 2.06], "correction_for_the_hole's_images_already_included_eV": 3.29}}], "agreement_of_the_functionals": {"shifts_whose_sign_they_agree_on": 4, "shifts_whose_sign_they_disagree_on": 0, "their_mean_span": "0.10 eV, or 24% of the shifts' mean size"}, "clean_face's_top_atoms'_binding_energies_in_r²SCAN_eV": ["Ti bonded to 5 O, 0.9 Å deep: 463.26", "Ti bonded to 6 O, 1.4 Å deep: 463.46"], "structure": {"about": "In Å, with z along the outward normal. The atoms with lines are numbered, and the rest of the species and the slab's nearest atoms follow.", "cell_ang": [[11.325, 0.0, 0.0], [0.0, 10.247, 0.0], [0.0, 0.0, 28.0]], "atoms": ["Si1 0.00 0.00 0.00", "Cl2 1.02 -1.36 -1.17", "Cl3 -1.99 -0.25 -0.30", "Ti4 0.73 -0.51 -3.90", "Si 0.49 2.31 -0.24", "Cl 0.47 -0.52 1.91", "Cl -1.07 3.25 -1.18", "Cl 0.45 3.03 1.67", "Cl 2.31 2.78 -1.00", "O 0.74 0.43 -5.42", "O 0.67 1.13 -3.05", "O -1.17 -1.00 -3.72", "O 2.63 -1.00 -3.75", "O 0.73 -2.45 -4.46", "Ti 0.72 2.28 -4.50", "Ti -1.16 4.61 -3.90", "Ti 2.62 -2.85 -4.48", "Ti -1.16 -2.86 -4.46", "O 0.73 -6.13 -3.75", "O -3.05 1.10 -3.08", "O -3.05 4.11 -3.70", "O -1.17 2.67 -4.51", "O 4.50 1.09 -3.06", "Ti 2.62 -5.63 -3.92", "O 2.61 2.65 -4.48", "O -1.15 6.23 -3.04"]}, "run_times": ["the ground state of a slab in VASP, in PBEsol and then r²SCAN and then HSE06, with its answer to a field (152 atoms): 4,195 s on 16 vCPUs (AMD EPYC).", "a core hole of a slab in VASP, in PBEsol and then r²SCAN and then HSE06, 4 runs (152 atoms): 2,989 to 4,507 s each on 16 vCPUs (AMD EPYC, Intel Xeon)."]}